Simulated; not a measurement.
{"formula": "RbZnBe3F9", "space_group": "P-6c2", "property": "effective masses", "method": {"name": "r²SCAN without spin–orbit coupling or phonons, as the bare bands' conductivity masses, averaged over each edge's carriers at 300 K", "program": "The DFT code and BoltzTraP2 26.3.1", "known_error": "We have no test on bands as narrow as its holes', whose masses depend strongly on the functional, and whose real carriers often hop as small polarons, while in our tests the electrons' masses of 12 semiconductors were 8% off HSE06's."}, "notes": ["A carrier's mass is the harmonic mean over directions.", "The distance to the next band is the least at one k-point, among the states within 0.1 eV of the edge.", "Values are capped at 50 mₑ. A heavier mass is only rough, and the interpolation's noise can make it far too light.", "The remaining notes are on the crystal's structure and ground state.", "The gap of a halide in r²SCAN is typically 25 to 35% too narrow, by our tests."], "caution": "Some of these results are doubtful; see the notes after them.", "values": {"electron_mass_mₑ": 0.63, "electron_masses_by_direction_mₑ": {"in the ab plane": 0.64, "along c": 0.61}, "electron_density_of_states_mass_mₑ": 0.63, "effective_density_of_conduction_states_at_300_K_per_cm3": 1.2e+19, "conduction_bottom_at": "Γ", "distance_to_the_next_conduction_band_eV": 1.27, "hole_mass_mₑ": 18, "hole_masses_by_direction_mₑ": {"in the ab plane": "over 50", "along c": 6.7}, "hole_density_of_states_mass_mₑ": 24, "effective_density_of_valence_states_at_300_K_per_cm3": 3e+21, "valence_top_at": "M", "distance_to_the_next_valence_band_eV": 0.0}, "structure": {"cell": {"a": 6.675, "c": 9.674}, "sites": [["Rb", "2a", 0, 0, 0], ["Zn", "2c", "1/3", "2/3", 0], ["Be", "6k", 0.4561, 0.0559, 0.25], ["F", "6k", 0.4249, 0.2766, 0.25], ["F", "12l", 0.0817, 0.4213, 0.1192]], "relaxed_in": "r²SCAN", "starting_structure": "a calculated one from the Materials Project"}, "ground_state": {"method": "r²SCAN", "program": "dft", "energy_above_hull_meV_per_atom": 0, "magnetic_order": "none"}, "notes_on_the_results": {"notes": ["Holes, whose edge lies at M: 150 mₑ in the ab plane and 6.68 along c, with a harmonic mean of 18.4. Their density-of-states mass, with all bands and valleys, is 24.2 mₑ. At the edge's own wavevector, the next band lies 0.04 eV lower. Among the states within 0.1 eV of the edge, that vertical distance falls to zero.", "HSE06 puts the valence top at K, so the holes' masses may differ from these."]}, "run_times": {"this_property": ["r²SCAN single point with band energies, 5 runs (28 atoms, 48 k-points): from 10 s (bands at 20 k-points) to 58 s (bands at 320 k-points) on 16 vCPUs (AMD EPYC), summing to 2.2 min.", "BoltzTraP2, band interpolation and Boltzmann transport (28 atoms, 5 bands, 64 irreducible k-points): 4 s on 4 vCPUs (AMD EPYC).", "Together these used 36 vCPU-minutes."]}}